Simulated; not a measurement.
{"formula": "VIrSi", "space_group": "F-43m", "property": "relaxed structure and formation energy", "method": {"name": "r²SCAN", "program": "dft", "known_error": "On alloys and other crystals with few anions or none in our tests, it missed measured formation enthalpies by 0.05 eV per atom and volumes by 1.5% on average. Its competing phases and elements may have used any of our builds. Put on one zero, their energies agreed within 0.13 meV per atom in nine of ten, but about one magnetic run in fifty ended in another state."}, "notes": ["A learned potential took the relaxation's first steps, and DFT finished it. No distortion of lower symmetry was looked for, except any that an order of spins or orbitals brings, so the crystal may be unstable against one.", "The values with spin–orbit coupling rest on a further run, with no atom moved. All the others leave it out.", "The hull is built from a list of measured and predicted phases of these elements, in the same method. Most of those were relaxed by a learned potential and then loosely by DFT, which in a few left the potential's cell as it was.", "In our tests the cohesive energies of 22 transition metals missed by 0.4 eV per atom on average, and a compound carries its elements' errors in proportion.", "The formation energy is relative to bcc V, fcc Ir and diamond Si.", "In an intermetallic compound, boride, carbide or silicide of a transition metal, the gap in r²SCAN can be too wide as well as too narrow."], "caution": "Some of these results are doubtful; see the notes after them.", "values": {"formation_energy_eV_per_atom": -0.738, "energy_above_hull_meV_per_atom": 62, "cohesive_energy_eV_per_atom": 6.23, "band_gap_eV": 0.46, "gap_is_direct": false, "least_direct_gap_eV": 1.24, "density_g_per_cm3": 9.67, "volume_Å3_per_atom": 15.53, "magnetic_order": "none", "formation_energy_with_spin_orbit_eV_per_atom": -0.735, "band_gap_with_spin_orbit_eV": 0.39, "least_direct_gap_with_spin_orbit_eV": 1.05, "dimensions_of_bonding": 3, "is_polar": false, "nearest_neighbours_Å": {"Ir–Si": 2.47, "V–Ir": 2.47}, "neighbours": {"V": "4 Ir at 2.47 Å and 6 Si at 2.86 Å", "Ir": "4 V at 2.47 Å and 4 Si at 2.47 Å", "Si": "4 Ir at 2.47 Å and 6 V at 2.86 Å"}, "lowest_mixture_of_other_formulas": [{"formula": "IrSi", "space_group": "Pnma", "share_of_atoms": 0.444, "formation_energy_eV_per_atom": -0.731, "structure_is_from": "the Materials Project"}, {"formula": "V5IrSi2", "space_group": "P-4m2", "share_of_atoms": 0.444, "formation_energy_eV_per_atom": -0.648, "structure_is_from": "our own calculations"}, {"formula": "VIr", "space_group": "Cmmm", "share_of_atoms": 0.111, "formation_energy_eV_per_atom": -0.605, "structure_is_from": "the Materials Project"}], "energy_above_that_mixture_meV_per_atom": -57}, "structure": {"cell": {"a": 5.712}, "sites": [["V", "4a", 0, 0, 0], ["Ir", "4c", 0.25, 0.25, 0.25], ["Si", "4b", 0.5, 0.5, 0.5]], "relaxed_in": "r²SCAN", "before_relaxation": {"source": "a calculated one from the Alexandria database", "space_group": "F-43m", "cell": {"a": 5.747}, "sites": [["V", "4a", 0, 0, 0], ["Ir", "4c", 0.25, 0.25, 0.25], ["Si", "4b", 0.5, 0.5, 0.5]]}}, "notes_on_the_results": {"notes": ["With a gap as narrow as this crystal's, r²SCAN can put the wrong valley lowest, as it does in Ge.", "The crystal lies 62 meV per atom above another structure of this formula, one built by analogy with a form of MnIrSi, in space group Pnma. That structure has a formation energy of −0.799 eV per atom and 14.0 Å³ per atom, and is listed with 12 atoms in its primitive cell. On its own mesh of k-points, that structure's gap is zero in r²SCAN.", "No moments survive from a start with parallel spins.", "The band gap is indirect, from L to X. The least direct gap lies at X."]}, "run_times": {"relaxation_and_ground_state": ["The learned potential PET-OMat, first guess at the structure, which DFT may not use (3 atoms): 10 s on 4 vCPUs (Intel Xeon).", "r²SCAN single point, 4 runs (3 atoms): from 4 s (6×6×6 k-mesh, spin-polarised) to 6 s (6×6×6 k-mesh) on 4 vCPUs (Intel Xeon), summing to 22 s.", "r²SCAN relaxation (3 atoms, 7×7×7 k-mesh, 5 steps): 9 s on 4 vCPUs (Intel Xeon).", "r²SCAN single point with band energies, 2 runs (3 atoms, 8×8×8 k-mesh): 5 s (bands at 23 k-points) and 9 s (bands at 98 k-points) on 4 vCPUs (Intel Xeon).", "r²SCAN+SOC single point with band energies (3 atoms, 6×6×6 k-mesh, bands at 9 k-points): 8 s on 4 vCPUs (Intel Xeon).", "Together these used 4.2 vCPU-minutes."]}}